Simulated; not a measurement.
{"material": "amorphous Sn₃₈Ga₃₁Zn₂₃In₈ oxide", "family": "amorphous oxide semiconductors", "design": {"base": "Sn", "second": "Ga", "second_percent": 31, "third": "Zn", "third_percent": 23, "fourth": "In", "fourth_percent": 8}, "nominal_atomic_percent": {"Ga": 12.04, "In": 3.11, "O": 61.17, "Sn": 14.76, "Zn": 8.93}, "method": "The learned potential PET-MAD-S 1.6 cooled 6 melts of about 101 atoms (starting temperature 3300 to 3800 K) at 73 to 83 K/ps, with its pressure corrected to DFT's, to 45% of their starting temperature, and then to 300 K in a few ps. r²SCAN+rVV10 then relaxed each glass's atoms and volume at 0 K. Springs kept the hot anions from pairing. So fast a quench leaves more disorder than a real glass has, and the composition may really crystallise or unmix. VASP then calculated the cells in r²SCAN+rVV10 at one k-point, without spin. A cell counts as relaxed if no force is over 0.15 eV/Å. A learned potential proposes how the ions follow a strain or a field, and directions in which it slides are pinned. That can leave one cell's modulus a fifth too high. The moduli are Voigt's averages, an upper bound. Neighbours are counted within 1.32 times the cation's usual distance to its three nearest anions, and their means are over the cations. The mean bond length averages each kind of bond's median. The formation energy is from the elements' crystals and molecules, whose runs had their own cutoff and k-meshes, with no correction. The electrons' responses are plain r²SCAN's. ε∞ is from our DFT code, by perturbation theory on a 3×3×3 mesh, with the cells as VASP had relaxed them. The ions' part of κ is VASP's, with Born charges from a finite field at one k-point. The spectrum is VASP's, of independent electrons on a 3×3×3 mesh, with the empty bands raised by HSE06's shift. Tauc's line is fitted where α is 30,000 to 200,000 per cm, and no gap is given where it ends well below the cells' lowest transitions. The index is at 633 nm, from our DFT code's ε∞, with that spectrum's dispersion.", "check_against_measurements": {"summary": "Against measurements on dense films and bulk glasses of oxides and oxynitrides, this method's mean error, and its root-mean-square error in a change, were: density 1% low and 5% (45 cases); Young's modulus 18% low and 21% (29 cases); index 1% high and 3% (34 cases); dielectric constant κ 3% low and 37% (76 cases); Tauc gap 13% low and 23% (31 cases, and 1 with no value). Over amorphous materials of all sorts, they were 1% high and 2% for 50 bond lengths, and 1% high and 13% for 53 coordination numbers. No formation energy or thermal conductivity was compared. Those cases had ε∞ from VASP's finite field at one k-point, so the index and κ with our DFT code's ε∞ haven't been compared with measurements.", "properties": {"density": {"bar": "met", "least_change_taken_as_resolved": "12%"}, "Young's modulus": {"bar": "missed, with an error in a change of 21% (23% among films), against a bar of 11% and 64% for predicting no change", "least_change_taken_as_resolved": "26%"}, "refractive index": {"bar": "missed, with an error in a change of 4.1% among films, against a bar of 3.5% and 19% for predicting no change", "least_change_taken_as_resolved": "7%"}, "dielectric constant κ": {"bar": "missed, with an error in a change of 37% (45% among films), against a bar of 15% and 90% for predicting no change", "least_change_taken_as_resolved": "57%"}, "mean bond length": {"bar": "missed, with an error in a change of 2.7% among films, against a bar of 2% and 22% for predicting no change", "least_change_taken_as_resolved": "4%"}, "mean coordination number": {"bar": "missed, with an error in a change of 13% (15% among films), against a bar of 10% and 69% for predicting no change", "least_change_taken_as_resolved": "17%"}}}, "density_g_per_cm3": {"mean": 6.043, "standard_error": 0.06, "cells": 6}, "youngs_modulus_gpa": {"mean": 118.22, "standard_error": 4.03, "cells": 6}, "refractive_index": {"mean": 2.071, "standard_error": 0.014, "cells": 4}, "static_dielectric_constant": {"mean": 13.956, "standard_error": 0.793, "cells": 4}, "mean_coordination": {"mean": 5.148, "standard_error": 0.064, "cells": 6}, "mean_bond_length_angstrom": {"mean": 2.017, "standard_error": 0.005, "cells": 6}, "formation_energy_ev_per_atom": {"mean": -1.798, "standard_error": 0.004, "cells": 6}, "reuss_lower_bound_on_youngs_modulus_gpa": 111.335, "neighbours": {"Ga": {"O": {"number": 4.603, "median_distance_angstrom": 1.897}}, "In": {"O": {"number": 5.789, "median_distance_angstrom": 2.167}}, "O": {"Ga": {"number": 0.903, "median_distance_angstrom": 1.897}, "In": {"number": 0.296, "median_distance_angstrom": 2.167}, "Sn": {"number": 1.398, "median_distance_angstrom": 2.065}, "Zn": {"number": 0.669, "median_distance_angstrom": 2.012}}, "Sn": {"O": {"number": 5.778, "median_distance_angstrom": 2.065}}, "Zn": {"O": {"number": 4.611, "median_distance_angstrom": 2.012}}}, "notes_on_the_results": {"remarks": ["HSE06's highest filled and lowest empty levels at Γ, which may be a defect's, lie 2.36, 2.26, 2.51, 2.51 eV apart in the cells. It puts the six levels on each side of the gap 1.19 eV further apart, on average, than r²SCAN does.", "No Tauc gap is given, since the fitted line ends below the cells' lowest transitions.", "The cells' own indices are 2.043, 2.059, 2.076, 2.106, and those cells' mean density is 6.078 g/cm³."]}, "run_times": ["r²SCAN response to a field in our DFT code, 4 runs (98 to 103 atoms): 28 to 30 s each on one H100."]}